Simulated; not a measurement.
{"formula": "FeTe", "space_group": "Cmme", "property": "electric field gradients and quadrupole couplings", "method": {"name": "r²SCAN+rVV10", "program": "dft", "known_error": "In our tests on 74 crystals, none a known magnet or with a U, 83 quadrupole couplings lay typically 10% from the measured ones, but small ones can be far off, and in four salts with nearly degenerate d orbitals Fe's Mössbauer splittings were mostly 1.6 to 3 times too large."}, "notes": ["The gradients are for atoms at rest. Vzz is the tensor's principal value of largest size.", "Spin–orbit coupling is left out, which can move the gradients at and beside Te. In our tests it moved some heavy elements' by next to nothing, and Bi's in Bi₂Se₃ by over half.", "The gradients are those of the magnetic state, whose order, uneven filling of the orbitals or slight distortion can give a site a gradient or an asymmetry that the structure's symmetry forbids. Where it makes a site's atoms differ, the largest is given.", "The remaining notes are on the crystal's structure and ground state.", "In square sheets of Fe in tetrahedra, r²SCAN gives moments that are too large, and often a gap. Real crystals with such sheets are mostly metals, with smaller moments or, as in FeSe and LiFeAs, no magnetic order.", "r²SCAN+rVV10 can choose the wrong magnetic order, or give one to a crystal that really has none."], "caution": "The crystal's structure or ground state is in some doubt; see the notes after the results.", "structure": {"cell": {"a": 5.499, "b": 5.883, "c": 6.217}, "sites": [["Fe", "4a", 0.25, 0, 0], ["Te", "4g", 0, 0.25, 0.2675]], "relaxed_in": "r²SCAN+rVV10", "starting_structure": "a calculated one from the Open Quantum Materials Database"}, "values": {"sites": {"Fe": {"Vzz_1e21_V_per_m2": -3.45, "asymmetry": 0.37, "Vzz_axis": "along a (towards a neighbouring Fe)"}, "Te": {"Vzz_1e21_V_per_m2": -3.2, "asymmetry": 0.34}}}, "ground_state": {"method": "r²SCAN+rVV10", "program": "dft", "energy_above_hull_meV_per_atom": 0, "magnetic_order": "antiferromagnetic"}, "notes_on_the_results": {"notes": ["By Löwdin's projections, Fe's d orbitals hold 6.65 electrons, and dxy + dx²−y² − (dxz + dyz)/2 − dz² is −0.08, with z along the axis of Vzz. These counts move charge from anions to cations, so they compare only between sites with like neighbours, and to about 0.03 electron. A positive imbalance makes Vzz more positive, but uneven p orbitals, which aren't counted, often outweigh it.", "The remaining notes are on the crystal's structure and ground state.", "The crystal's relaxation began in space group Pmmn with 4 atoms in the primitive cell, and didn't keep that symmetry.", "Only estimates put some other structures of this formula higher, so one may still be lower. They rest partly on a stored DFT result in the DFT code's r²SCAN, shifted by a fit to the scale of the DFT code's r²SCAN+rVV10, and partly on a structure that a learned potential relaxed, and DFT didn't."]}, "run_times": {"this_property": ["r²SCAN+rVV10 single point with electric field gradients (8 atoms, 200 k-points, spin-polarised): 77 s on 4 vCPUs (Intel Xeon).", "r²SCAN+rVV10 single point (8 atoms, 200 k-points, spin-polarised): 82 s on 4 vCPUs (Intel Xeon).", "Together these used 11 vCPU-minutes."]}}